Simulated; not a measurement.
{"fragment": "CH2N(CH2)NH2", "formula": "C2H6N2", "face": "Ir(111)", "about": "Part of a network of reactions for the thermal atomic layer deposition of Ir on itself. The slab was cut from the crystal at rev-vdW-DF2's lattice (a = 3.859 Å), and is 11.1 Å thick, with its lowest 67% of atoms held. In rev-vdW-DF2's tests of this slab with Cl, CO and an adatom, a finer k-mesh than the energies' moved an energy of adsorption by up to 0.02 eV (1.0%), a wider cell (where the site was the same) by 0.05 eV (2.3%), and more held layers by 0.06 eV (2.9%), where the percentages are of those energies' mean size.", "method": "Plane-wave PAW DFT. rev-vdW-DF2 made the structures and vibrations, from starts that learned potentials proposed, and r²SCAN+rVV10, optB88-vdW and RPBE are single points on those structures. optB88-vdW is close kin to rev-vdW-DF2, so their agreement shows little, and RPBE has no dispersion, so it binds large fragments too weakly. A star marks what is adsorbed. Each fragment is alone in its cell on a clean face, where a film that grows is crowded and rough. Energies are electronic, with no zero-point energy unless they say so. The slab is Ir96, with its lowest 64 atoms held, in a cell of 1.03 nm² by 27.5 Å, with a dipole correction. Its k-mesh is 2×2 shifted for structures and 3×3 shifted for energies, which are extrapolated from a Gaussian smearing of 0.2 eV. Each energy had a search for lower electronic states. rev-vdW-DF2's also tested for a magnet, and the other methods have spin only where it found one. Free molecules and solids were relaxed in rev-vdW-DF2 too, in cells and meshes of their own, and each method has one cutoff for them and the slab. Atoms count as bonded within 1.22 times the sum of their covalent radii plus 0.1 Å, and hollows of different stacking aren't told apart. Wavenumbers are with the slab held still, so by the reduced mass the stretch of a bond to one of its atoms is too low, by up to about half where that atom is much the lighter.", "search": "The learned potential PET-MAD relaxed 112 starts, which were made by docking it at random sites. It then tried 64 changes to the lowest. Another learned potential relaxed 144 more starts. DFT relaxed 2 of the proposed structures.", "known_errors": ["Against 9 binding energies of H, O and small molecules on Ru, Rh and Ir, derived from measurements, the mean absolute error was 0.33 eV (29% of the mean size) in rev-vdW-DF2, 0.49 (43%) in r²SCAN+rVV10, 0.33 (29%) in optB88-vdW and 0.29 (25%) in RPBE. In rev-vdW-DF2, all of them were too strong. RPBE's error is mostly that of NH₃ and two alkanes, which it binds too weakly or not at all. In rev-vdW-DF2, 7 differences between them of over 0.2 eV (0.61 on average) were 25% off, and 100% had the right sign. So rev-vdW-DF2 missed our pass mark (0.2 eV and 25%, with differences under 50% off and 85% right in sign). Trends between faces are barely tested. No measured case had a halogen, a precursor or a large ligand, or was on Mo or a compound.", "A random 75 early fragments were searched again, about three times as hard and from another seed. In rev-vdW-DF2 that found a state over 0.1 eV lower (3% of a mean formation energy) in 6 of them, by at most 0.8 eV. The larger ones among them had had about 50 to 65 starts on PET-MAD, where later ones have 112."], "first_starts_that_became_something_else_on_PET-MAD": {"CH2N(CH)NH2* + H*": 4, "cyclo[CH2CH2N(NH2)]*": 1}, "formation_energy_eV": {"reaction": "2 CH4(g) + 2 NH3(g) → CH2N(CH2)NH2* + 4 H2(g)", "rev-vdW-DF2": 1.91, "r²SCAN+rVV10": 2.01, "optB88-vdW": 1.94, "RPBE": 3.74, "range": "1.83 eV, 76% of their mean size (0.10 eV without RPBE)", "signs": "agree"}, "in_rev-vdW-DF2": {"bonded": "C to 1 Ir (×2); N to 1 Ir", "bonds_to_the_slab_Å": {"C1–Ir(s)": [2.15], "C5–Ir(s)": [2.15], "N8–Ir(s)": [2.15]}, "own_bonds_Å": {"C1–N4": 1.44, "N4–C5": 1.44, "N4–N8": 1.44}, "bader_charge_e": 0.05, "bader_charges_e": {"C1": 0.21, "N4": -0.66, "C5": 0.21, "N8": -0.64}, "work_function_eV": {"clean": 5.75, "with_it": 4.65}, "d_band_centre_of_the_bonded_atoms_when_clean_eV": -2.13, "largest_move_of_a_slab_atom_Å": 0.1, "wavenumbers_cm-1": "129 144 147 360 409 410 461 483 616 661 736 758 794 945 965 1097 1115 1126 1130 1259 1338 1405 1425 1566 2961 2963 3030 3033 3307 3382", "poses_and_their_eV_above_it_on_the_structures_mesh": [["C to 1 Ir (×2); N to 1 Ir", 0.0], ["C to 1 Ir (×2); N to 1 Ir", 0.41]], "structure_Å": "C1 0.00 0.00 2.23; H2 0.90 0.49 2.63; H3 -0.89 0.49 2.64; N4 -0.04 -1.38 2.65; C5 -1.22 -2.10 2.23; H6 -2.09 -1.57 2.64; H7 -1.19 -3.12 2.63; N8 1.15 -2.07 2.19; H9 1.13 -3.02 2.58; H10 1.96 -1.58 2.58; Ir(s) -0.03 0.22 0.10; Ir(s) -1.42 -2.19 0.10; Ir(s) 1.36 -2.19 0.05"}, "run_times": ["a search for a fragment's poses with the learned potential PET-MAD (106 atoms): 711 s on 16 vCPUs (AMD EPYC).", "relaxations with a learned potential, and not DFT (106 atoms): 24 s on one shared H100.", "rev-vdW-DF2 relaxation of a slab, 3 runs (96 to 106 atoms): 58 to 155 s each on 16 vCPUs (AMD EPYC).", "rev-vdW-DF2 single point on a slab, with a search for lower electronic states, 3 runs (96 to 106 atoms): 30 to 673 s each on 16 vCPUs (AMD EPYC).", "r²SCAN+rVV10 single point on a slab, with a search for lower electronic states, 2 runs (96 to 106 atoms): 206 to 273 s each on 16 vCPUs (AMD EPYC).", "optB88-vdW single point on a slab, with a search for lower electronic states, 2 runs (96 to 106 atoms): 52 to 76 s each on 16 vCPUs (AMD EPYC).", "RPBE single point on a slab, with a search for lower electronic states, 2 runs (96 to 106 atoms): 39 to 71 s each on 16 vCPUs (AMD EPYC).", "rev-vdW-DF2 force constants of an adsorbate by finite differences in the DFT code, 2 runs (106 atoms): 842 to 1,090 s each on 16 vCPUs (AMD EPYC)."]}